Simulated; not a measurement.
{"formula": "C16H38Cl2CuN6O8", "space_group": "P-1", "property": "refractive index and optical absorption", "method": {"name": "r²SCAN+rVV10 by independent particles, moved to HSE06's gap, without excitons, local fields, phonons or spin–orbit coupling", "program": "dft", "known_error": "We have no test on magnets, and in our tests on 54 other crystals with direct gaps over 1.2 eV, it missed the refractive index measured below the gap by 3% on average."}, "notes": ["In a magnet one shift for all transitions is crude, and those within an ion's own shell, which colour many such crystals, are missing.", "The onsets share the error of HSE06's gap. In our tests on nine magnetic oxides of copper, HSE06's gap was always wider than the measured one, by 1.4 eV on average.", "Coordinates of k are in the reciprocal axes of the conventional cell.", "The remaining notes are on the crystal's structure and ground state.", "Without a U, the gap in r²SCAN+rVV10 of a compound with moments on an open d shell can be several times too narrow.", "r²SCAN+rVV10 can choose the wrong magnetic order, or give one to a crystal that really has none."], "caution": "The crystal's structure or ground state is in some doubt; see the notes after the results.", "structure": {"cell": {"a": 8.092, "b": 8.302, "c": 9.913, "alpha": 93.84, "beta": 95.6, "gamma": 117.04}, "sites": [["N", "2i", 0.0744, 0.1473, 0.8428], ["N", "2i", 0.226, 0.0278, 0.3045], ["N", "2i", 0.2718, 0.1297, 0.0784], ["H", "2i", 0.0112, 0.9392, 0.6849], ["H", "2i", 0.0235, 0.1426, 0.6285], ["H", "2i", 0.0426, 0.2515, 0.8632], ["H", "2i", 0.0896, 0.667, 0.3695], ["H", "2i", 0.1163, 0.3982, 0.4395], ["H", "2i", 0.2651, 0.8233, 0.1881], ["H", "2i", 0.259, 0.2769, 0.2524], ["H", "2i", 0.2628, 0.8317, 0.4961], ["H", "2i", 0.2653, 0.5418, 0.5857], ["H", "2i", 0.3168, 0.1252, 0.8142], ["H", "2i", 0.3361, 0.344, 0.7944], ["H", "2i", 0.3274, 0.0449, 0.0531], ["H", "2i", 0.3166, 0.3902, 0.0439], ["H", "2i", 0.3368, 0.5914, 0.2889], ["H", "2i", 0.3394, 0.4109, 0.4835], ["H", "2i", 0.4545, 0.9786, 0.3095], ["H", "2i", 0.4638, 0.2457, 0.261], ["H", "2i", 0.4933, 0.7352, 0.4325], ["H", "2i", 0.5101, 0.348, 0.0219], ["Cu", "1a", 0, 0, 0], ["C", "2i", 0.0263, 0.9515, 0.2951], ["C", "2i", 0.2399, 0.7601, 0.394], ["C", "2i", 0.2626, 0.4903, 0.4808], ["C", "2i", 0.2806, 0.2293, 0.8542], ["C", "2i", 0.3015, 0.8973, 0.2921], ["C", "2i", 0.3116, 0.1797, 0.2298], ["C", "2i", 0.3443, 0.6465, 0.3945], ["C", "2i", 0.3578, 0.2896, 0.0046], ["O", "2i", 0.0085, 0.708, 0.8984], ["O", "2i", 0.1617, 0.5327, 0.8421], ["O", "2i", 0.1883, 0.7736, 0.716], ["O", "2i", 0.3397, 0.8387, 0.9436], ["Cl", "2i", 0.174, 0.7124, 0.8493]], "relaxed_in": "r²SCAN+rVV10", "starting_structure": "a measured one from the Crystallography Open Database"}, "values": {"refractive_index_at_long_wavelengths": 1.6, "electronic_permittivity": 2.54, "refractive_index_at_589_nm": 1.61, "refractive_index_at_589_nm_by_polarisation": {"at 34° from b": 1.59, "at 44° from a": 1.61, "at 50° from c": 1.62}, "birefringence_at_long_wavelengths": 0.027, "birefringence_at_589_nm": 0.031, "abbe_number": 63, "onset_of_direct_absorption_at_1_per_μm_eV": 5.44, "onset_above_band_gap_eV": 1.74, "onset_of_direct_absorption_at_10_per_μm_eV": 5.67, "direct_absorption_at_589_nm_per_μm": 0, "efficiency_of_an_ideal_solar_cell_0.5_μm_thick_by_direct_absorption_percent": 0.0}, "ground_state": {"method": "r²SCAN+rVV10", "program": "dft", "energy_above_hull_meV_per_atom": 391, "magnetic_order": "ferromagnetic", "kind_of_order_is_decided_in_this_method": false}, "notes_on_the_results": {"notes": ["Every transition is moved up by 1.61 eV, which makes the least direct gap 4.16 eV, as in HSE06. The band gap in HSE06 is 3.69 eV, and without a phonon or the flip of a spin nothing is absorbed between the two.", "The transition across r²SCAN+rVV10's least direct gap, at the zone-boundary point k = (0.5, −0.5, 0), is forbidden or nearly so: its Kane energy 2|p|²/m is under 0.01 eV. The first transition at that point whose mean Kane energy is 1 eV or more lies 1.96 eV higher.", "Direct absorption that is under 1 per μm, but can still matter in a thick piece, begins at the least direct gap of 4.16 eV.", "Some polarisation reaches 1 per μm at 5.27 eV, and at 7.36 eV all of them do, a spread of 2.09 eV. The first polarisation lies at 31° from a and the last at 38° from a, 64° apart. In between, the strongest absorption falls back to 0.11 per μm, at 5.39 eV.", "Up to 11 eV, the mean ε₂, smoothed by 0.1 eV, has peaks of 0.69 at 5.7 eV and 0.75 at 6.1 eV.", "The remaining notes are on the crystal's structure and ground state.", "The magnetic order is undecided, since the lowest states are too close to rank with confidence. The spins lie 8.1 Å or more apart and hardly couple, so they would be paramagnetic at all but the lowest temperatures."]}, "run_times": {"this_property": ["HSE06 single point with band energies (71 atoms, 18 k-points, bands at 6 k-points, spin-polarised): 1.7 min on 32 vCPUs (Intel Xeon).", "r²SCAN+rVV10 single point with independent-particle optics (71 atoms, 80 k-points, 261 bands, k·p interpolation between the k-points, spin-polarised): 3.1 min on 16 vCPUs (Intel Xeon).", "r²SCAN+rVV10 single point with independent-particle optics (71 atoms, 80 k-points, 1 k-point for the optics, 95 empty bands, spin-polarised): 1.9 min on 16 vCPUs (AMD EPYC).", "Together these used 2.2 vCPU-hours."]}}